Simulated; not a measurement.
{"formula": "KZnB3O6", "space_group": "P-1", "property": "phonon spectrum", "method": {"name": "harmonic phonons by finite displacements in r²SCAN", "program": "The DFT code for the forces and phonopy 4.13 for the interpolation, with our own scripts for the force constants and sums", "known_error": "In our tests of r²SCAN on insulators without moments, the highest optical frequency at Γ, without any longitudinal shift, was typically 1.3% from the measured one (91 crystals) and the entropy at 298 K 1.2% (62), with nine in ten within about 6 and 4%, but one soft polar mode was 30% too low."}, "notes": ["The force constants are from frozen waves at 8 distinct wavevectors, on a superlattice that is at least 13 Å across.", "The LO–TO splitting is from Born charges and ε∞ found by perturbation theory with r²SCAN.", "The optical frequencies at Γ are without the shift of the longitudinal modes.", "The sums over the modes are given whether or not the crystal survives to each temperature, and leave out anharmonicity and thermal expansion.", "An instability between the calculated wavevectors could be missed, as could a weak one to a uniform strain.", "The Debye temperature is that of a Debye spectrum with the same mean frequency, and can lie far from the usual one, which rests on the sound waves.", "The dispersion's lines are in the reciprocal axes of the conventional cell, and run from Γ up to the wave that doubles the primitive cell. A point with * is interpolated, which is least sure for the lowest branches, and can make a real mode imaginary. At ζ = 0 the longitudinal modes have their shift for that direction.", "Wavevectors q are in the reciprocal axes of the conventional cell.", "The remaining notes are on the crystal's structure and ground state.", "The gap in r²SCAN is typically 20 to 30% too narrow, by our tests."], "structure": {"cell": {"a": 6.737, "b": 6.927, "c": 7.058, "alpha": 63.16, "beta": 72.05, "gamma": 68.97}, "sites": [["K", "2i", 0.2413, 0.2049, 0.4212], ["Zn", "2i", 0.1733, 0.8522, 0.1284], ["B", "2i", 0.2033, 0.3165, 0.8331], ["B", "2i", 0.2555, 0.6805, 0.5662], ["B", "2i", 0.4039, 0.5055, 0.9057], ["O", "2i", 0.1292, 0.1389, 0.8815], ["O", "2i", 0.1761, 0.4931, 0.6342], ["O", "2i", 0.2198, 0.8513, 0.3798], ["O", "2i", 0.3032, 0.3276, 0.9675], ["O", "2i", 0.3585, 0.5832, 0.0841], ["O", "2i", 0.3617, 0.6862, 0.7013]], "relaxed_in": "r²SCAN", "starting_structure": "a measured one from the Crystallography Open Database"}, "values": {"has_imaginary_modes": false, "highest_frequency_cm-1": 1530, "optical_frequencies_at_gamma_cm-1": [68, 86, 98, 112, 119, 122, 129, 137, 142, 148, 151, 156, 167, 168, 184, 198, 214, 215, 230, 245, 253, 261, 293, 298, 377, 432, 444, 455, 462, 474, 518, 533, 545, 587, 617, 625, 630, 674, 674, 687, 692, 709, 741, 761, 767, 853, 865, 932, 956, 977, 990, 1017, 1089, 1099, 1139, 1223, 1230, 1315, 1332, 1382, 1393, 1457, 1471], "highest_longitudinal_frequency_at_gamma_cm-1": 1530, "frequencies_at_zone_boundary_cm-1": {"q = (1/2, 1/2, 0)": [45, 67, 84, 97, 101, 108, 112, 113, 131, 132, 136, 140, 145, 145, 160, 164, 167, 183, 191, 209, 211, 214, 238, 260, 270, 300, 306, 383, 431, 447, 448, 453, 461, 531, 533, 546, 585, 619, 630, 633, 670, 674, 687, 688, 716, 737, 762, 766, 854, 874, 937, 962, 980, 996, 1020, 1089, 1102, 1140, 1249, 1254, 1332, 1332, 1375, 1453, 1471, 1473], "q = (0, 0, 1/2)": [45, 63, 68, 91, 99, 108, 113, 116, 124, 128, 134, 138, 148, 150, 156, 160, 174, 193, 193, 205, 217, 225, 246, 247, 263, 305, 313, 383, 432, 440, 449, 451, 477, 518, 531, 550, 585, 617, 631, 632, 669, 674, 688, 689, 727, 729, 763, 765, 855, 875, 936, 962, 978, 988, 1041, 1090, 1102, 1139, 1241, 1244, 1342, 1343, 1386, 1424, 1455, 1507], "q = (1/2, 1/2, 1/2)": [49, 72, 75, 81, 98, 100, 110, 111, 118, 132, 133, 134, 148, 151, 155, 161, 169, 178, 197, 201, 218, 230, 240, 257, 272, 294, 303, 377, 430, 440, 452, 466, 468, 524, 533, 555, 588, 614, 629, 632, 672, 674, 687, 690, 715, 732, 761, 766, 856, 877, 945, 960, 979, 998, 1040, 1089, 1100, 1149, 1233, 1235, 1311, 1345, 1393, 1406, 1456, 1523], "q = (0, 1/2, 0)": [55, 72, 82, 87, 105, 105, 111, 115, 125, 132, 132, 135, 137, 155, 159, 167, 175, 178, 199, 204, 214, 232, 240, 244, 270, 299, 310, 385, 433, 441, 452, 464, 466, 516, 534, 555, 572, 617, 625, 642, 674, 675, 689, 691, 713, 740, 761, 766, 850, 866, 933, 954, 977, 995, 1026, 1086, 1105, 1141, 1228, 1282, 1326, 1330, 1385, 1439, 1471, 1477], "q = (1/2, 0, 1/2)": [59, 80, 86, 89, 95, 107, 111, 113, 115, 116, 136, 137, 148, 150, 155, 161, 170, 177, 195, 206, 217, 233, 243, 254, 285, 298, 305, 388, 432, 437, 448, 455, 462, 521, 533, 561, 568, 613, 634, 640, 674, 675, 688, 692, 718, 730, 761, 766, 852, 884, 939, 957, 986, 1000, 1025, 1088, 1101, 1142, 1235, 1243, 1318, 1350, 1387, 1436, 1459, 1490], "q = (1/2, 0, 0)": [60, 72, 74, 79, 91, 92, 103, 108, 116, 123, 137, 144, 147, 154, 159, 162, 167, 173, 194, 214, 230, 232, 243, 252, 265, 297, 307, 387, 432, 439, 454, 463, 466, 528, 528, 561, 567, 620, 632, 636, 675, 676, 688, 690, 717, 741, 763, 766, 849, 892, 933, 954, 983, 1009, 1040, 1087, 1101, 1137, 1225, 1233, 1321, 1333, 1394, 1396, 1455, 1485], "q = (0, 1/2, 1/2)": [68, 72, 79, 89, 92, 97, 108, 116, 120, 128, 130, 132, 149, 151, 157, 157, 169, 169, 193, 205, 228, 232, 247, 255, 266, 293, 302, 388, 430, 440, 451, 464, 476, 513, 530, 566, 566, 616, 633, 638, 672, 674, 687, 688, 726, 733, 762, 765, 852, 878, 936, 954, 978, 989, 1064, 1088, 1101, 1146, 1235, 1236, 1325, 1326, 1390, 1399, 1477, 1483]}, "dispersion_cm-1": {"(ζ, 0, 0)": {"ζ = 0": [0, 0, 0, 68, 86, 99, 112, 122, 127, 129, 138, 141, 151, 151, 161, 167, 178, 184, 198, 214, 225, 232, 246, 253, 267, 299, 302, 377, 432, 445, 456, 462, 474, 525, 533, 545, 587, 617, 625, 630, 674, 674, 687, 692, 720, 741, 762, 767, 853, 890, 932, 956, 980, 1008, 1043, 1089, 1099, 1139, 1223, 1235, 1319, 1332, 1393, 1393, 1468, 1471], "ζ = 1/4*": [38, 40, 57, 72, 84, 103, 110, 114, 124, 126, 135, 140, 152, 154, 160, 166, 169, 178, 197, 214, 228, 233, 243, 253, 266, 296, 306, 381, 432, 445, 453, 462, 470, 526, 531, 551, 579, 619, 627, 635, 674, 675, 688, 691, 719, 741, 763, 766, 851, 891, 932, 955, 982, 1009, 1041, 1088, 1100, 1138, 1224, 1234, 1320, 1332, 1393, 1395, 1459, 1481], "ζ = 1/2": [60, 72, 74, 79, 91, 92, 103, 108, 116, 123, 137, 144, 147, 154, 159, 162, 167, 173, 194, 214, 230, 232, 243, 252, 265, 297, 307, 387, 432, 439, 454, 463, 466, 528, 528, 561, 567, 620, 632, 636, 675, 676, 688, 690, 717, 741, 763, 766, 849, 892, 933, 954, 983, 1009, 1040, 1087, 1101, 1137, 1225, 1233, 1321, 1333, 1394, 1396, 1455, 1485]}, "(0, ζ, 0)": {"ζ = 0": [0, 0, 0, 68, 86, 101, 112, 120, 122, 129, 138, 141, 148, 151, 156, 167, 173, 184, 198, 214, 215, 242, 253, 259, 264, 298, 299, 377, 432, 444, 456, 462, 474, 526, 533, 545, 587, 617, 625, 630, 674, 675, 687, 692, 713, 741, 761, 767, 853, 865, 932, 956, 980, 996, 1020, 1089, 1103, 1139, 1223, 1282, 1329, 1332, 1393, 1426, 1471, 1479], "ζ = 1/4*": [36, 49, 73, 80, 93, 105, 107, 121, 124, 126, 132, 138, 143, 152, 157, 164, 169, 179, 202, 209, 224, 231, 244, 252, 274, 296, 304, 381, 432, 444, 455, 461, 471, 520, 534, 550, 578, 617, 625, 638, 674, 675, 688, 691, 713, 741, 761, 767, 851, 866, 932, 955, 978, 996, 1023, 1088, 1104, 1140, 1226, 1282, 1329, 1330, 1388, 1434, 1471, 1478], "ζ = 1/2": [55, 72, 82, 87, 105, 105, 111, 115, 125, 132, 132, 135, 137, 155, 159, 167, 175, 178, 199, 204, 214, 232, 240, 244, 270, 299, 310, 385, 433, 441, 452, 464, 466, 516, 534, 555, 572, 617, 625, 642, 674, 675, 689, 691, 713, 740, 761, 766, 850, 866, 933, 954, 977, 995, 1026, 1086, 1105, 1141, 1228, 1282, 1326, 1330, 1385, 1439, 1471, 1477]}, "(0, 0, ζ)": {"ζ = 0": [0, 0, 0, 68, 86, 99, 112, 119, 122, 129, 141, 142, 150, 151, 158, 167, 170, 184, 198, 214, 221, 243, 246, 253, 264, 295, 299, 377, 432, 445, 456, 462, 477, 520, 533, 549, 587, 617, 625, 630, 674, 674, 687, 692, 711, 741, 762, 767, 853, 880, 932, 956, 978, 994, 1046, 1089, 1102, 1139, 1223, 1254, 1332, 1351, 1385, 1393, 1471, 1512], "ζ = 1/4*": [29, 54, 75, 83, 90, 98, 105, 118, 125, 129, 136, 143, 146, 151, 156, 161, 167, 176, 204, 213, 223, 234, 241, 251, 265, 302, 306, 379, 432, 445, 452, 456, 477, 519, 533, 549, 586, 617, 626, 632, 673, 674, 687, 690, 717, 738, 762, 766, 853, 878, 934, 959, 978, 991, 1044, 1089, 1102, 1139, 1229, 1251, 1335, 1349, 1384, 1407, 1465, 1510], "ζ = 1/2": [45, 63, 68, 91, 99, 108, 113, 116, 124, 128, 134, 138, 148, 150, 156, 160, 174, 193, 193, 205, 217, 225, 246, 247, 263, 305, 313, 383, 432, 440, 449, 451, 477, 518, 531, 550, 585, 617, 631, 632, 669, 674, 688, 689, 727, 729, 763, 765, 855, 875, 936, 962, 978, 988, 1041, 1090, 1102, 1139, 1241, 1244, 1342, 1343, 1386, 1424, 1455, 1507]}}, "density_of_states": {"bin_width_cm-1": 100, "percent_of_modes": [8, 21, 11, 3, 8, 6, 11, 6, 3, 6, 4, 3, 3, 5, 4, 0]}, "mean_frequency_cm-1": 571, "mean_frequency_by_element_cm-1": {"K": 130, "Zn": 189, "B": 898, "O": 545}, "debye_temperature_of_the_mean_frequency_K": 1096, "widest_gap_cm-1": 82, "branch_groups": [{"branches": 27, "range_cm-1": [0, 315], "kinetic_energy_percent": {"O": 49, "K": 22, "Zn": 21}}, {"branches": 1, "range_cm-1": [374, 388], "kinetic_energy_percent": {"O": 74, "B": 17}}, {"branches": 5, "range_cm-1": [430, 479], "kinetic_energy_percent": {"O": 89}}, {"branches": 2, "range_cm-1": [513, 536], "kinetic_energy_percent": {"O": 80, "B": 14}}, {"branches": 2, "range_cm-1": [545, 588], "kinetic_energy_percent": {"O": 76, "B": 21}}, {"branches": 3, "range_cm-1": [613, 642], "kinetic_energy_percent": {"O": 79, "B": 20}}, {"branches": 2, "range_cm-1": [668, 677], "kinetic_energy_percent": {"B": 56, "O": 44}}, {"branches": 2, "range_cm-1": [687, 692], "kinetic_energy_percent": {"B": 82, "O": 17}}, {"branches": 2, "range_cm-1": [709, 741], "kinetic_energy_percent": {"B": 72, "O": 28}}, {"branches": 2, "range_cm-1": [761, 767], "kinetic_energy_percent": {"O": 97}}, {"branches": 1, "range_cm-1": [849, 856], "kinetic_energy_percent": {"O": 80, "B": 19}}, {"branches": 1, "range_cm-1": [865, 916], "kinetic_energy_percent": {"O": 63, "B": 37}}, {"branches": 1, "range_cm-1": [932, 945], "kinetic_energy_percent": {"O": 92}}, {"branches": 1, "range_cm-1": [953, 962], "kinetic_energy_percent": {"O": 64, "B": 36}}, {"branches": 3, "range_cm-1": [977, 1074], "kinetic_energy_percent": {"O": 50, "B": 50}}, {"branches": 1, "range_cm-1": [1086, 1090], "kinetic_energy_percent": {"O": 70, "B": 30}}, {"branches": 1, "range_cm-1": [1098, 1105], "kinetic_energy_percent": {"O": 60, "B": 40}}, {"branches": 1, "range_cm-1": [1137, 1149], "kinetic_energy_percent": {"B": 84, "O": 16}}, {"branches": 2, "range_cm-1": [1223, 1290], "kinetic_energy_percent": {"B": 65, "O": 35}}, {"branches": 2, "range_cm-1": [1310, 1354], "kinetic_energy_percent": {"B": 70, "O": 30}}, {"branches": 4, "range_cm-1": [1375, 1530], "kinetic_energy_percent": {"B": 73, "O": 27}}], "zero_point_energy_meV_per_atom": 106.2, "vibrational_free_energy_meV_per_atom": {"50 K": 106, "100 K": 104, "200 K": 96, "298 K": 82, "600 K": 11, "1000 K": -133}, "vibrational_entropy_J_per_K_mol_atoms": {"50 K": 1.4, "100 K": 4.8, "200 K": 11.0, "298 K": 16.2, "600 K": 28.7, "1000 K": 39.9}, "isochoric_heat_capacity_J_per_K_mol_atoms": {"50 K": 3.0, "100 K": 6.8, "200 K": 11.4, "298 K": 14.8, "600 K": 20.5, "1000 K": 23.0}, "isochoric_specific_heat_at_298_K_J_per_g_K": 0.698, "mean_on_site_force_constant_N_per_m": {"K": 44, "Zn": 195, "B": 620, "O": 406}, "rms_displacement_along_one_axis_at_298_K_Å": {"K": 0.127, "Zn": 0.098, "B": 0.097, "O": 0.114}, "rms_displacement_along_one_axis_at_0_K_Å": {"K": 0.061, "Zn": 0.044, "B": 0.055, "O": 0.061}, "rms_displacement_by_axis_at_298_K_Å": {"K": {"a": 0.129, "b": 0.114, "c": 0.126}, "Zn": {"a": 0.103, "b": 0.093, "c": 0.09}, "B": {"a": 0.097, "b": 0.089, "c": 0.088}, "O": {"a": 0.119, "b": 0.099, "c": 0.1}}}, "ground_state": {"method": "r²SCAN", "program": "dft", "energy_above_hull_meV_per_atom": 6, "magnetic_order": "none"}, "notes_on_the_results": {"notes": ["The zone's boundary is listed only where a wave doubles the cell. The softest mode there has 46% of its kinetic energy on O and 42% on Zn. O moves furthest."]}, "run_times": {"this_property": ["r²SCAN single point, 298 runs: from 5 s (22 atoms, 4×4×4 k-mesh) to 23 s (44 atoms, 32 k-points) on 16 vCPUs, summing to 74 min.", "r²SCAN DFPT permittivity and Born charges with their ground state (22 atoms, 48 k-points, further k-points of its own for the field's response): 17 s on 16 vCPUs (AMD EPYC).", "phonopy, phonon spectrum and thermal properties from given force constants (22 atoms): 11 s on 4 vCPUs (AMD EPYC).", "phonopy, phonon density of states from given force constants (22 atoms): 8 s on 4 vCPUs (AMD EPYC).", "phonopy, phonon dispersion from given force constants (22 atoms): 2 s on 4 vCPUs (AMD EPYC).", "Together these used 20 vCPU-hours."]}}